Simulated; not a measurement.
{"formula": "AlP", "space_group": "F-43m", "property": "a dopant's or impurity's charge states, levels and formation energy", "of": {"defect": "Pd on Al's site"}, "series": ["Guests on Al's site in AlP (F-43m)", "Pd on Al's site in different crystals"], "results": {"r²SCAN": {"method": {"name": "r²SCAN supercell at one k-point, searched from several starting structures in PBEsol, corrected for its size, and set against HSE06's band edges, with the energies of the states that are stable or nearly so from a larger supercell of 128 atoms", "program": "VASP 6.6.1 for the supercells and the alignment of the band edges, and our DFT code for the host's permittivities, gap in HSE06 and competing phases, with our own scripts for the search, the relaxations and the size correction", "known_error": "As it's run here, against 33 measured levels of 4d and 5d metals on a site (21 in Si or Ge), this method was 0.18 eV off on average, or 14% of the gap (35% at worst), and mostly too high, where guessing mid-gap is 26% off. Any that it didn't find in the gap (5) count as at its edge. That passed our mark. The tests of the method as it's run here weren't blind: the calculation, and our rules for which values count, were refined after results on those cases had been seen, though nothing was fitted to them. Formation energies were checked only for 8 interstitial 3d metals in Si, and were 0.43 eV (16%) from measured ones on average, and mostly too low.", "formation_energies": "They are VASP's, all shifted by under 0.01 eV, which is our DFT code's difference from it on single points at a charge of 0, each with its own elements. That is because VASP's PAW files here are lighter."}, "values": {"host_band_gap_in_HSE06_eV": 2.28, "stable_charges": [1, 0, -1, -2], "transition_levels": [{"charges": "+1/0", "above_valence_band_eV": 0.68, "below_conduction_band_eV": 1.6}, {"charges": "0/-1", "above_valence_band_eV": 1.22, "below_conduction_band_eV": 1.06}, {"charges": "-1/-2", "above_valence_band_eV": 2.1, "below_conduction_band_eV": 0.18}], "formation_energy_with_fermi_level_at_valence_band_top_eV": {"+1": 1.88, "0": 2.56, "-1": 3.79, "-2": 5.89, "-3": 8.79}, "formation_energy_with_fermi_level_in_mid_gap_eV": 2.56, "growth_for_these_energies": {"favours_the_defect": "most", "chemical_potentials_from_elements_at_0_K_eV": {"Pd": -0.74, "Al": -1.12}, "in_equilibrium_with": ["solid PdP₂ from the Materials Project", "solid PdAl from the Materials Project"]}, "unpaired_electrons": {"+1": null, "0": null, "-1": 2, "-2": 1}}, "bader_charges": {"method": "Bader's partition of r²SCAN's density in our DFT code, on VASP's structures and spins, in units of e. They are usually much smaller than formal charges.", "by_the_cell's_charge": {"+1": {"guest": 0.02, "atom_that_it_replaces": 2.21, "nearest_neighbours": [{"element": "P", "count": 4, "mean_charge": -1.54, "in_the_perfect_crystal": -2.21}]}, "0": {"guest": -0.01, "atom_that_it_replaces": 2.21, "nearest_neighbours": [{"element": "P", "count": 4, "mean_charge": -1.67, "in_the_perfect_crystal": -2.21}]}, "−1": {"guest": -0.02, "atom_that_it_replaces": 2.21, "nearest_neighbours": [{"element": "P", "count": 4, "mean_charge": -1.81, "in_the_perfect_crystal": -2.21}]}, "−2": {"guest": -0.13, "atom_that_it_replaces": 2.21, "nearest_neighbours": [{"element": "P", "count": 4, "mean_charge": -1.92, "in_the_perfect_crystal": -2.21}]}}}, "second_code": {"method": "Our DFT code repeated the stable states in r²SCAN as single points on VASP's structures and spins, with its own PAW files and its own energies of the elements. It then searched each for a lower electronic state, with the spin free and the atoms held. The structures, the band edges, any change in a larger supercell and any hydrogen-like estimate are taken from the first calculation, so those aren't checked.", "levels_above_valence_band": {"(+1/0)": {"VASP_eV": 0.68, "dft_eV": 0.68, "difference_as_percent_of_the_gap": -0.1}, "(0/−1)": {"VASP_eV": 1.22, "dft_eV": 1.22, "difference_as_percent_of_the_gap": -0.3}, "(−1/−2)": {"VASP_eV": 2.1, "dft_eV": 2.09, "difference_as_percent_of_the_gap": -0.7}}, "formation_energy_from_the_elements_in_mid_gap": {"VASP_eV": 2.94, "dft_eV": 2.94, "difference_as_percent": 0.1}, "search_by_charge": {"+1": "It found no state more than 0.05 eV lower.", "0": "It found no state more than 0.05 eV lower.", "−1": "It found no state more than 0.05 eV lower.", "−2": "It found no state more than 0.05 eV lower."}}, "g0w0": {"method": "Our DFT code ran G₀W₀ from r²SCAN, without spin–orbit coupling, on the host's own cell, with a k-mesh of 4×4×4, and on the defect's closed shells, with the supercell's 54 sites and one k-point. A closed shell's quasiparticle gives the level with the atoms held, and our own code corrects that for the cell's size, taking its charge as a point. VASP's energy of the relaxation that follows is added where an electron leaves, and subtracted where one arrives. A level that takes several electrons at once is the mean of its steps. These levels weren't converged in the cell's size or checked against measurements, and a d or f level can depend strongly on the functional from which G₀W₀ starts.", "host's_gap_eV": 2.67, "levels": {"(+1/0)": {"r²SCAN's_level_as_percent_of_HSE06's_gap": 30, "G₀W₀'s_level_above_its_valence_band_eV": 0.7, "as_percent_of_its_gap": 26, "steps": [{"from_charge": 1, "to_charge": 0, "G₀W₀'s_level_with_the_atoms_held_eV": 0.93, "r²SCAN's_relaxation_energy_eV": 0.14, "change_in_a_larger_supercell_eV": -0.09}]}}}}, "HSE06": {"method": {"name": "HSE06 supercell at one k-point, with the atoms relaxed from where r²SCAN left them after a search in PBEsol, and also from where the other hybrid did, and corrected for its size, with r²SCAN's changes of energy in a larger supercell of 128 atoms", "program": "Our DFT code, after the semilocal runs in VASP 6.6.1, with our own scripts for the search, the relaxations and the size correction", "known_error": "As it's run here, against 33 measured levels of 4d and 5d metals on a site (21 in Si or Ge), this method was 0.12 eV off on average, or 10% of the gap (32% at worst), and mostly too high, where guessing mid-gap is 26% off. Any that it didn't find in the gap (6) count as at its edge. That passed our mark. The tests of the method as it's run here weren't blind: the calculation, and our rules for which values count, were refined after results on those cases had been seen, though nothing was fitted to them."}, "values": {"host_band_gap_eV": 2.28, "stable_charges": [1, 0, -1, -2], "transition_levels": [{"charges": "+1/0", "above_valence_band_eV": 0.54, "below_conduction_band_eV": 1.74}, {"charges": "0/-1", "above_valence_band_eV": 1.08, "below_conduction_band_eV": 1.21}, {"charges": "-1/-2", "above_valence_band_eV": 1.99, "below_conduction_band_eV": 0.3}], "capture_of_a_carrier": {"charge_before": 0, "captures": "electron", "zero_phonon_line_eV": 1.21, "relaxation_energy_eV": 0.19, "mean_phonon_energy_meV": 44, "huang_rhys_factor": 4.4, "classical_barrier_to_nonradiative_capture_eV": 1.33, "emission_peak_if_radiative_eV": 1.01, "emission_width_at_300_K_eV": 0.26}}}, "DD-RSH-CAM": {"method": {"name": "DD-RSH-CAM supercell at one k-point, with the atoms relaxed from where r²SCAN left them after a search in PBEsol, and from its own state with a further hole, and corrected for its size, with r²SCAN's changes of energy in a larger supercell of 128 atoms", "program": "Our DFT code, after the semilocal runs in VASP 6.6.1, with our own scripts for the search, the relaxations and the size correction", "known_error": "As it's run here, against 31 measured levels of 4d and 5d metals on a site (21 in Si or Ge), this method was 0.17 eV off on average, or 13% of the gap (32% at worst), and mostly too high, where guessing mid-gap is 25% off. Any that it didn't find in the gap (6) count as at its edge. That passed our mark. It gave no value for 2 more. The tests of the method as it's run here weren't blind: the calculation, and our rules for which values count, were refined after results on those cases had been seen, though nothing was fitted to them."}, "values": {"host_band_gap_eV": 2.49, "stable_charges": [1, 0, -1, -2], "transition_levels": [{"charges": "+1/0", "above_valence_band_eV": 0.59, "below_conduction_band_eV": 1.9}, {"charges": "0/-1", "above_valence_band_eV": 1.18, "below_conduction_band_eV": 1.31}, {"charges": "-1/-2", "above_valence_band_eV": 2.12, "below_conduction_band_eV": 0.37}], "capture_of_a_carrier": {"charge_before": 0, "captures": "electron", "zero_phonon_line_eV": 1.31, "relaxation_energy_eV": 0.26, "mean_phonon_energy_meV": 39, "huang_rhys_factor": 6.8, "classical_barrier_to_nonradiative_capture_eV": 1.04, "emission_peak_if_radiative_eV": 1.05, "emission_width_at_300_K_eV": 0.3}}}}, "formation_energy_from_the_elements_in_mid_gap": {"about": "The guest comes from its element at 0 K, and any atom that it replaces returns to its own, so no compound limits their chemical potentials. The Fermi level is in the middle of HSE06's gap, and each method has its own lowest charge there. The elements have r²SCAN's structures and magnetic orders in each method, but for weak moments and moves worth under 0.05 eV, and any change that r²SCAN found in a larger supercell is added in each, unless the notes on HSE06 say otherwise. Unless it's noted otherwise, the r²SCAN and rev-vdW-DF2 values are VASP's, shifted by our DFT code's difference from it on single points in r²SCAN. The HSE06 value comes from the same code and supercells as its levels, with no dispersion forces. The rev-vdW-DF2 value comes from single points in VASP on r²SCAN's structures and spins, at each charge within 0.5 eV of the lowest in r²SCAN. HSE06's and rev-vdW-DF2's formation energies haven't been checked against measurements. The charge in mid-gap is 0 in r²SCAN, −1 in HSE06, 0 in rev-vdW-DF2. HSE06's value rests on elemental Pd, and a hybrid is poorly suited to a metal with partly filled d bands.", "r²SCAN": {"program": "VASP, shifted towards our DFT code", "charge": 0, "energy_eV": 2.94}, "HSE06": {"program": "our DFT code", "charge": -1, "energy_eV": 2.8, "by_charge_with_fermi_level_at_valence_band_top_eV": {"+1": 2.33, "0": 2.87, "−1": 3.95, "−2": 5.93}}, "rev-vdW-DF2": {"program": "VASP, shifted towards our DFT code", "charge": 0, "energy_eV": 2.75}, "agreement": {"on_the_sign": "they agree", "spread_eV": 0.19, "spread_as_percent_of_the_mean_size": 7}}, "explaining_quantities": {"about": "These are for the first supercell, and the charges that came out stable, except those whose energy is only an estimate. Each functional relaxes from the last one's structure, and stops once it's predicted to gain under 8 meV more (16 in r²SCAN, after its first step), so distances may be a few hundredths of an Å off its own minimum, or still the last one's. One k-point can split bonds that should be equal, by as much as 6% for a soft centre in a narrow gap, and so a splitting of that size doesn't show a real distortion. A guest's move off its site may be false too. Orbitals are Kohn–Sham ones at the supercell's one k-point, which misses the band edges, and count from that functional's own valence-band top with no correction for the cell's charge, so they aren't transition levels. The nearest atoms needn't all be bonded.", "host_band_edges_on_r²SCAN's_structure_with_the_mean_potentials_aligned": {"r²SCAN": {"valence_band_top_eV": 0.0, "conduction_band_bottom_eV": 1.93}, "HSE06": {"valence_band_top_eV": -0.3, "conduction_band_bottom_eV": 1.98}}, "host_static_permittivity_in_r²SCAN_principal_values": [9.5, 9.5, 9.5], "r²SCAN": {"moments_and_shares": "within VASP's atomic spheres", "nearest_atoms_of_the_replaced_atom_Å": {"P": [2.37, 2.37, 2.37, 2.37]}, "by_charge": {"+1": {"is_settled": false, "nearest_atoms_Å": {"P": [2.33, 2.34, 2.39, 2.39]}, "guest_off_its_site_Å": 0.21, "largest_move_of_a_host_atom_Å": 0.21, "the_cell's_moment_μB": 0, "highest_filled_orbital": {"eV": 0.01, "percent_on_the_guest": 42}, "lowest_empty_orbital": {"eV": 0.66, "percent_on_the_guest": 40}}, "0": {"is_settled": false, "nearest_atoms_Å": {"P": [2.37, 2.37, 2.37, 2.38]}, "guest_off_its_site_Å": 0.12, "largest_move_of_a_host_atom_Å": 0.12, "the_cell's_moment_μB": 1, "moment_on_the_guest_μB": 0.32, "highest_filled_orbital": {"eV": 0.59, "percent_on_the_guest": 44}, "lowest_empty_orbital": {"eV": 0.81, "percent_on_the_guest": 43}}, "-1": {"nearest_atoms_Å": {"P": [2.36, 2.37, 2.41, 2.41]}, "guest_off_its_site_Å": 0.14, "largest_move_of_a_host_atom_Å": 0.12, "the_cell's_moment_μB": 2, "moment_on_the_guest_μB": 0.65, "highest_filled_orbital": {"eV": 0.78, "percent_on_the_guest": 43}, "lowest_empty_orbital": {"eV": 1.4, "percent_on_the_guest": 56}}, "-2": {"nearest_atoms_Å": {"P": [2.37, 2.37, 2.38, 2.38]}, "guest_off_its_site_Å": 0.05, "largest_move_of_a_host_atom_Å": 0.08, "the_cell's_moment_μB": 1, "moment_on_the_guest_μB": 0.36, "highest_filled_orbital": {"eV": 1.37, "percent_on_the_guest": 59}, "lowest_empty_orbital": {"eV": 1.81, "percent_on_the_guest": 58}}}}, "HSE06": {"moments_and_shares": "Hirshfeld's and Voronoi's, in our DFT code", "nearest_atoms_of_the_replaced_atom_Å": {"P": [2.37, 2.37, 2.37, 2.37]}, "by_charge": {"+1": {"nearest_atoms_Å": {"P": [2.32, 2.34, 2.38, 2.38]}, "guest_off_its_site_Å": 0.24, "largest_move_of_a_host_atom_Å": 0.24, "the_cell's_moment_μB": 0, "highest_filled_orbital": {"eV": -0.17, "percent_on_the_guest": 16}, "lowest_empty_orbital": {"eV": 1.04, "percent_on_the_guest": 24}}, "0": {"nearest_atoms_Å": {"P": [2.35, 2.35, 2.37, 2.38]}, "guest_off_its_site_Å": 0.13, "largest_move_of_a_host_atom_Å": 0.13, "the_cell's_moment_μB": 1, "moment_on_the_guest_μB": 0.34, "highest_filled_orbital": {"eV": 0.44, "percent_on_the_guest": 22}, "lowest_empty_orbital": {"eV": 1.23, "percent_on_the_guest": 26}}, "-1": {"nearest_atoms_Å": {"P": [2.36, 2.36, 2.4, 2.4]}, "guest_off_its_site_Å": 0.16, "largest_move_of_a_host_atom_Å": 0.12, "the_cell's_moment_μB": 2, "moment_on_the_guest_μB": 0.73, "highest_filled_orbital": {"eV": 0.64, "percent_on_the_guest": 22}, "lowest_empty_orbital": {"eV": 1.86, "percent_on_the_guest": 33}}, "-2": {"nearest_atoms_Å": {"P": [2.36, 2.36, 2.38, 2.38]}, "guest_off_its_site_Å": 0.06, "largest_move_of_a_host_atom_Å": 0.1, "the_cell's_moment_μB": 1, "moment_on_the_guest_μB": 0.42, "highest_filled_orbital": {"eV": 1.2, "percent_on_the_guest": 31}, "lowest_empty_orbital": {"eV": 2.35, "percent_on_the_guest": 36}}}}, "DD-RSH-CAM": {"moments_and_shares": "Hirshfeld's and Voronoi's, in our DFT code", "nearest_atoms_of_the_replaced_atom_Å": {"P": [2.37, 2.37, 2.37, 2.37]}, "by_charge": {"+1": {"nearest_atoms_Å": {"P": [2.33, 2.34, 2.38, 2.38]}, "guest_off_its_site_Å": 0.24, "largest_move_of_a_host_atom_Å": 0.25, "the_cell's_moment_μB": 0, "highest_filled_orbital": {"eV": -0.21, "percent_on_the_guest": 13}, "lowest_empty_orbital": {"eV": 1.3, "percent_on_the_guest": 22}}, "0": {"no_atom_moved_in_this_functional": true, "nearest_atoms_Å": {"P": [2.38, 2.39, 2.4, 2.4]}, "guest_off_its_site_Å": 0.02, "largest_move_of_a_host_atom_Å": 0.04, "the_cell's_moment_μB": 3, "moment_on_the_guest_μB": 1.0, "highest_filled_orbital": {"eV": 0.33, "percent_on_the_guest": 15}, "lowest_empty_orbital": {"eV": 1.63, "percent_on_the_guest": 33}}, "-1": {"nearest_atoms_Å": {"P": [2.36, 2.37, 2.4, 2.4]}, "guest_off_its_site_Å": 0.17, "largest_move_of_a_host_atom_Å": 0.13, "the_cell's_moment_μB": 2, "moment_on_the_guest_μB": 0.81, "highest_filled_orbital": {"eV": 0.54, "percent_on_the_guest": 19}, "lowest_empty_orbital": {"eV": 2.2, "percent_on_the_guest": 34}}, "-2": {"nearest_atoms_Å": {"P": [2.36, 2.36, 2.38, 2.39]}, "guest_off_its_site_Å": 0.06, "largest_move_of_a_host_atom_Å": 0.1, "the_cell's_moment_μB": 1, "moment_on_the_guest_μB": 0.49, "highest_filled_orbital": {"eV": 1.15, "percent_on_the_guest": 28}, "lowest_empty_orbital": {"eV": 2.77, "percent_on_the_guest": 36}}}}}, "structure": {"host": {"relaxed_in": "r²SCAN", "relaxed_by": "our DFT code", "cell": {"a": 5.478}, "sites": [["Al", "4a", 0, 0, 0], ["P", "4c", 0.25, 0.25, 0.25]], "starting_structure": "a measured one from the Crystallography Open Database"}, "defect_in_r²SCAN": {"supercell_vectors_Å": [[-8.218, 0.0, 8.218], [0.0, 8.218, 8.218], [-8.218, 8.218, 0.0]], "the_16_nearest_atoms_from_the_guest_by_charge_Å": {"+1, not settled": [["P", 1.48, 1.03, 1.49], ["P", -1.48, 1.04, -1.49], ["P", 1.31, -1.49, -1.33], ["P", -1.32, -1.49, 1.32], ["Al", 2.75, 2.49, 0.01], ["Al", 0.02, 2.49, 2.76], ["Al", -2.76, 2.49, -0.03], ["Al", -0.03, 2.5, -2.77], ["Al", -2.74, -0.12, 2.74], ["Al", 2.73, -0.12, -2.75], ["Al", 2.73, -2.9, 0.03], ["Al", -2.74, -2.9, -0.05], ["Al", 0.03, -2.91, 2.74], ["Al", -0.04, -2.9, -2.74], ["Al", -2.83, -0.27, -2.83], ["Al", 2.83, -0.28, 2.83]], "0, not settled": [["P", -1.29, -1.48, 1.33], ["P", 1.3, -1.48, -1.31], ["P", 1.43, 1.2, 1.46], ["P", -1.43, 1.22, -1.45], ["Al", 2.73, 2.61, 0.03], ["Al", -2.73, 2.61, -0.04], ["Al", 0.03, 2.62, 2.74], ["Al", -0.03, 2.62, -2.74], ["Al", -2.7, -0.07, 2.71], ["Al", 2.7, -0.07, -2.71], ["Al", -2.77, -0.11, -2.78], ["Al", -2.72, -2.84, -0.03], ["Al", 2.78, -0.13, 2.79], ["Al", 2.73, -2.84, 0.03], ["Al", -0.03, -2.84, -2.74], ["Al", 0.04, -2.85, 2.75]], "-1": [["P", 1.45, 1.18, 1.45], ["P", -1.44, 1.2, -1.45], ["P", 1.35, -1.48, -1.34], ["P", -1.34, -1.48, 1.35], ["Al", -2.73, 2.56, -0.04], ["Al", 2.74, 2.56, 0.04], ["Al", 0.04, 2.56, 2.74], ["Al", -0.04, 2.56, -2.74], ["Al", -2.72, -0.14, 2.72], ["Al", 2.72, -0.14, -2.72], ["Al", -2.76, -0.14, -2.77], ["Al", 2.77, -0.15, 2.77], ["Al", -2.72, -2.85, 0.01], ["Al", 0.01, -2.84, -2.72], ["Al", 2.73, -2.85, -0.01], ["Al", 0.0, -2.85, 2.73]], "-2": [["P", 1.32, -1.45, -1.33], ["P", -1.32, -1.45, 1.33], ["P", -1.39, 1.33, -1.39], ["P", 1.38, 1.33, 1.41], ["Al", 2.68, -0.08, -2.69], ["Al", 2.7, 2.68, 0.06], ["Al", -2.69, -0.08, 2.69], ["Al", -2.71, 2.68, -0.05], ["Al", -0.06, 2.68, -2.71], ["Al", 0.05, 2.68, 2.72], ["Al", -2.72, 0.0, -2.71], ["Al", 2.71, 0.0, 2.73], ["Al", 2.7, -2.78, -0.02], ["Al", -2.71, -2.78, 0.02], ["Al", 0.02, -2.78, -2.71], ["Al", -0.02, -2.78, 2.72]]}}}, "notes": {"on all the methods": ["Charges from +1 to −3 were calculated, in a supercell of 54 atoms whose images lie 11.6 Å apart. There, at one mean-value k-point, away from Γ, VASP relaxed 33 defect structures with PBEsol, and then, with r²SCAN, the best at each charge that the defect held. A relaxation stops, often at its first step in the second functional, once it is predicted to gain under 4 meV more in the first or 8 meV in the second (16 after its first step), and that gain is counted. One that runs out of steps may have up to 50 meV left. The size correction (after Kumagai and Oba) uses a static permittivity of 9.5. Of the structures in PBEsol, 16 began from random distortions, at charges of +1, 0, −1 and −2. Where PBEsol left other forms near the best there, the lowest few were relaxed in r²SCAN too. That stage found no clearly lower state that is counted.", "Only the nearest neighbours are listed, so longer bonds may be left out.", "Every value leaves out spin–orbit coupling, which in r²SCAN narrows the host's gap by 0.02 eV (1%).", "The host was relaxed with its symmetry kept. On a coarser k-mesh that both codes took, VASP's gap with the supercell's PAW files differs from our DFT code's in HSE06 by +0.004 eV (+0.2%), and in DD-RSH-CAM by +0.014 eV (+0.6%).", "DD-RSH-CAM's share of exact exchange comes from the electronic permittivity in r²SCAN, and wasn't made self-consistent. Fitted to the screening in the random-phase approximation on r²SCAN's bands, its inverse range is 1.23 Å⁻¹.", "The search can still miss a lower structure. In 91 settled defects of a random sample, twelve further random starting structures at each charge that they held lowered the least energy at some Fermi level by over 0.1 eV in 11, in r²SCAN's first supercell. The median of those falls was 0.4 eV (17% of the gap), and the largest 1.9 eV. Counting unstable charges too, 27 of 424 states fell by over 0.1 eV. This record's values include no such further random structures.", "To scale any error here, 0.1 eV is 4.4% of this crystal's gap in HSE06. The tests and other runs of ours that the methods' notes cite mostly used earlier builds of the programs."], "on r²SCAN": ["Aligned by the mean electrostatic potential, HSE06's valence-band top lies 0.30 eV below r²SCAN's, and its conduction-band bottom 0.05 eV above r²SCAN's, whose gap is 1.93 eV with the supercell's settings. Unless it is said below, a deep level stays put while those edges move, so its depth changes by that edge's shift.", "With r²SCAN, VASP also relaxed the states that are stable or nearly so in a larger supercell, of 128 atoms whose images lie 15.5 Å apart, and corrected them likewise. That changed their energies by +0.19 eV at +1, +0.10 eV at 0, +0.09 eV at −1 and +0.04 eV at −2. The results include those changes, while the structures and the relaxation that follows a capture are the first cell's. Any other charge takes the change of the nearest one that was repeated. Counting from the valence-band top, the first cell alone gave (+1/0) at 0.78 eV; (0/−1) at 1.23 eV; (−1/−2) at 2.15 eV.", "At a charge of −1, with two unpaired electrons and 53% of the atoms' spin on one Pd, it has 4 P at 2.36 to 2.41 Å, where Al had 4 P at 2.37 Å. At a charge of −2, with one unpaired electron and 56% of the atoms' spin on one Pd, it has 4 P at 2.37 Å, where Al had 4 P at 2.37 Å. At a charge of 0, with one unpaired electron and 51% of the atoms' spin on one Pd, it has 4 P at 2.37 Å, where Al had 4 P at 2.37 Å. At a charge of +1, it has 4 P at 2.33 to 2.39 Å, where Al had 4 P at 2.37 Å.", "Of that relaxation, 0.05 eV is the correction for the cell's size, mostly for the ions' polarisation beyond it. The motion and its forces are only those within the cell. By the forces that set off that motion, the phonons' mean energy is 43 meV, and so the Huang–Rhys factor is 3.5. That makes the band 0.19 eV wide at half its height in the cold, and 0.23 eV at 300 K. The two states' parabolas cross 1.9 eV up, which is the classical barrier to capture without light. Any error in HSE06's gap passes into these energies. Stiff modes rule the phonons' mean energy, so the Huang–Rhys factor is a lower bound. This isn't the light of a transition within Pd's own d or f shells, which wasn't calculated. In our tests of an earlier version of this method in GaN, emission peaks were 0.15 to 0.9 eV too low, or 4 to 26% of its gap.", "Where Pd has a partly filled d or f shell, its levels are less sure, since r²SCAN misplaces such a shell. The spin isn't settled, since in the first supercell, with two unpaired electrons the charge of +1 lies only about 0.10 eV higher than with none; and with three unpaired electrons the charge of 0 lies only about 0.01 eV higher than with one. That near the conduction-band bottom, and at so high a charge, (−1/−2) may not lie in the gap at all, given the error of the correction for the cell's size.", "The size correction reaches 1.7 eV in the first supercell, so the energy at a charge of −3 is less sure.", "The chemical potentials rest on energies at 0 K in r²SCAN, by our DFT code, of the elements, the host and any competing phases, each relaxed within its symmetry and searched for lower magnetic states in small cells. Those phases were picked from lists of known and predicted crystals by earlier calculations and learned potentials' estimates, so one may have been missed. Unmeasured cells that seem to be only the host with a little of the guest weren't counted."], "on HSE06": ["Our DFT code then relaxed the perfect cell and eight of the defect's structures in HSE06, on the same lattice. The perfect cell's atoms hardly moved. The valence-band top is the perfect cell's highest level, moved by HSE06's step from its k-point to the true top, and the gap of 2.3 eV is HSE06's by our DFT code.", "At each structure's end our DFT code searched for a lower electronic state, with the net spin free. The atoms were held in that search, so it can miss a state that is lower only once they have moved. For the states that count it found none more than 0.03 eV lower.", "At a charge of 0 the defect was also relaxed from the structure and spin that it first had in DD-RSH-CAM, which gave no clearly lower state that it holds tightly.", "With r²SCAN, VASP also relaxed the states that are stable or nearly so in a larger supercell, of 128 atoms whose images lie 15.5 Å apart, and corrected them likewise. That changed their energies by +0.19 eV at +1, +0.10 eV at 0, +0.09 eV at −1 and +0.04 eV at −2. HSE06 wasn't run in that cell, and its energies at those charges are given the same changes. Any other charge takes the change of the nearest one that was repeated.", "As the Fermi level rises through the gap, the defect's charge goes from +1 to 0, then −1, then −2. (+1/0) lies 0.54 eV above the valence-band top and 1.74 eV below the conduction-band bottom. (0/−1) lies 1.08 eV above the valence-band top and 1.21 eV below the conduction-band bottom. (−1/−2) lies 1.99 eV above the valence-band top and 0.30 eV below the conduction-band bottom.", "At a charge of −1, with two unpaired electrons and 37% of the atoms' spin on one Pd, it has 4 P at 2.36 to 2.40 Å, where Al had 4 P at 2.37 Å. At a charge of 0, with one unpaired electron and 49% of the atoms' spin on one Pd and one P, it has 4 P at 2.35 to 2.38 Å, where Al had 4 P at 2.37 Å. At a charge of −2, with one unpaired electron and 43% of the atoms' spin on one Pd, it has 4 P at 2.37 Å, where Al had 4 P at 2.37 Å. At a charge of +1, it has 4 P at 2.32 to 2.38 Å, where Al had 4 P at 2.37 Å.", "The defect's own relaxation in HSE06 gained 0.01 eV at +1, 0.01 eV at 0, 0.00 eV at −1, 0.00 eV at −2 and 0.00 eV at −3.", "At a charge of 0 the defect can capture an electron from the conduction-band bottom, which frees 1.21 eV. The atoms then move, by 1.2 amu^½ Å in mass-weighted distance, and give 0.19 eV to phonons, so the emission peaks at 1.01 eV. Of that relaxation, 0.05 eV is the correction for the cell's size, mostly for the ions' polarisation beyond it. The motion and its forces are only those within the cell. By the forces that set off that motion, the phonons' mean energy is 44 meV, and so the Huang–Rhys factor is 4.4. That makes the band 0.22 eV wide at half its height in the cold, and 0.26 eV at 300 K. The two states' parabolas cross 1.3 eV up, which is the classical barrier to capture without light. Any error in HSE06's gap passes into these energies. Stiff modes rule the phonons' mean energy, so the Huang–Rhys factor is a lower bound. This isn't the light of a transition within Pd's own d or f shells, which wasn't calculated. This hybrid's light, as it's calculated here, wasn't checked against measurement.", "Where Pd has a partly filled d or f shell, its levels are less sure, since its starting structures and spins come from semilocal functionals, and a hybrid too can misplace such a shell. That near the conduction-band bottom, and at so high a charge, (−1/−2) may not lie in the gap at all, given the error of the correction for the cell's size."], "on DD-RSH-CAM": ["Our DFT code then relaxed the perfect cell and eight of the defect's structures in DD-RSH-CAM, on the same lattice. The perfect cell's atoms hardly moved. The valence-band top is the perfect cell's highest level, moved by DD-RSH-CAM's step from its k-point to the true top, and the gap of 2.5 eV is DD-RSH-CAM's by our DFT code. DD-RSH-CAM's share of exact exchange falls from 100% at short range to 14% at long range, which is the inverse of the crystal's electronic permittivity, and is half way between at 0.4 Å.", "At each structure's end our DFT code searched for a lower electronic state, with the net spin free. The atoms were held in that search, so it can miss a state that is lower only once they have moved. For the states that count it found none more than 0.03 eV lower.", "At a charge of +1 the defect was also relaxed from this hybrid's state at a charge of 0, with a further hole put on another P nearby, which gave no clearly lower state with that hole trapped.", "With r²SCAN, VASP also relaxed the states that are stable or nearly so in a larger supercell, of 128 atoms whose images lie 15.5 Å apart, and corrected them likewise. That changed their energies by +0.19 eV at +1, +0.10 eV at 0, +0.09 eV at −1 and +0.04 eV at −2. DD-RSH-CAM wasn't run in that cell, and its energies at those charges are given the same changes. Any other charge takes the change of the nearest one that was repeated.", "As the Fermi level rises through the gap, the defect's charge goes from +1 to 0, then −1, then −2. (+1/0) lies 0.59 eV above the valence-band top and 1.90 eV below the conduction-band bottom. (0/−1) lies 1.18 eV above the valence-band top and 1.31 eV below the conduction-band bottom. (−1/−2) lies 2.12 eV above the valence-band top and 0.37 eV below the conduction-band bottom.", "That puts (+1/0) 1.60 eV, (0/−1) 1.06 eV and (−1/−2) 0.18 eV below HSE06's conduction-band bottom.", "At a charge of −1, with two unpaired electrons and 40% of the atoms' spin on one Pd, it has 4 P at 2.36 to 2.40 Å, where Al had 4 P at 2.37 Å. At a charge of 0, with three unpaired electrons and 33% of the atoms' spin on one Pd, it has 4 P at 2.39 Å, where Al had 4 P at 2.37 Å. At a charge of −2, with one unpaired electron and 49% of the atoms' spin on one Pd, it has 4 P at 2.36 to 2.39 Å, where Al had 4 P at 2.37 Å. At a charge of +1, it has 4 P at 2.33 to 2.38 Å, where Al had 4 P at 2.37 Å.", "The defect's own relaxation in DD-RSH-CAM gained 0.01 eV at +1, 0.00 eV at 0, 0.00 eV at −1, 0.01 eV at −2 and 0.01 eV at −3.", "At a charge of 0 the defect can capture an electron from the conduction-band bottom, which frees 1.31 eV. The atoms then move, by 2.2 amu^½ Å in mass-weighted distance, and give 0.26 eV to phonons, so the emission peaks at 1.05 eV. Of that relaxation, 0.05 eV is the correction for the cell's size, mostly for the ions' polarisation beyond it. The motion and its forces are only those within the cell. By the forces that set off that motion, the phonons' mean energy is 39 meV, and so the Huang–Rhys factor is 6.8. That makes the band 0.24 eV wide at half its height in the cold, and 0.30 eV at 300 K. The two states' parabolas cross 1.0 eV up, which is the classical barrier to capture without light. Any error in DD-RSH-CAM's gap passes into these energies. Stiff modes rule the phonons' mean energy, so the Huang–Rhys factor is a lower bound. This isn't the light of a transition within Pd's own d or f shells, which wasn't calculated. This hybrid's light, as it's calculated here, wasn't checked against measurement.", "Where Pd has a partly filled d or f shell, its levels are less sure, since its starting structures and spins come from semilocal functionals, and a hybrid too can misplace such a shell.", "The search can miss holes that are trapped on separate anions, and the hybrid was given a further start for them only where its notes say so, on one choice of atoms. So a state with several holes may lie lower than any here, by some tenths of an eV or more, which would move or add levels on the valence band's side.", "A further hole began with its spin parallel to the others. "]}, "run_times": ["HSE06 single point, with a search for lower states, in our DFT code, 2 runs (54 atoms): 120 to 195 s each on 8 vCPUs (Intel Xeon).", "HSE06 relaxation, with a search for lower states, in our DFT code, 9 runs (54 atoms): 40 to 940 s each on 8 vCPUs (AMD EPYC, Intel Xeon).", "HSE06 band edges of the host in our DFT code (2 atoms): 8 s on 16 vCPUs (AMD EPYC).", "DD-RSH-CAM single point, with a search for lower states, in our DFT code, 2 runs (54 atoms): 97 to 805 s each on 8 vCPUs (AMD EPYC, Intel Xeon).", "DD-RSH-CAM relaxation, with a search for lower states, in our DFT code, 10 runs (54 atoms): 124 to 1,692 s each on 8 vCPUs (AMD EPYC, Intel Xeon).", "DD-RSH-CAM band edges of the host in our DFT code (2 atoms): 9 s on 16 vCPUs (AMD EPYC).", "HSE06 single point of a reference in our DFT code, 2 runs (1 atoms): 7 to 12 s each on 8 vCPUs (AMD EPYC).", "r²SCAN single point, with a search for lower states, in our DFT code, 5 runs (54 atoms): 38 to 150 s each on 8 vCPUs (Intel Xeon).", "r²SCAN single point of a reference in our DFT code, 2 runs (1 atoms): 2 to 3 s each on 8 vCPUs (AMD EPYC).", "G₀W₀ of the host in our DFT code (2 atoms): 8 s on 16 vCPUs (Intel Xeon).", "G₀W₀ of a doped supercell in our DFT code (54 atoms): 37 s on 16 vCPUs (AMD EPYC)."]}